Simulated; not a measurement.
{"formula": "BaMgVF6", "space_group": "P-31c", "property": "infrared spectrum", "method": {"name": "r²SCAN+U (U = 1 eV on V), from the harmonic vibrations at Γ and the Born charges, with those charges from Berry phases, and with the electronic permittivity in HSE06", "program": "dft", "known_error": "In our tests of r²SCAN on 200 measured infrared and Raman lines of 41 crystals, half of the frequencies were within 1.6% and nine in ten within 7%, soft ones worst, but no intensity was compared with a measurement; none of those tests was on a magnet."}, "notes": ["In our tests HSE06's electronic permittivity was 5% below the measured one in MnO, and 7 to 25% below PBEsol+U's in four oxides.", "By symmetry, the optical modes are 3A1g + 8Eg, seen in Raman spectra alone; 5A2u + 9Eu, seen in infrared spectra alone; and 4A1u + 5A2g, seen in neither.", "Only a few kinds of bond are examined in naming a mode's motion, so it may also stretch others.", "The lines are at their harmonic, transverse frequencies. Stability away from Γ wasn't calculated. Intensities are areas, averaged over directions and for a mole of the formula as it's written. A relative one has the largest as 100, and is null where symmetry forbids the line. Brackets give the direction of the field that is absorbed. Only the main shares of the kinetic energy are given.", "The remaining notes are on the crystal's structure and ground state.", "In our tests on five chlorides and bromides, the gap in r²SCAN with a U was up to 1.5 eV too narrow. We have tested no fluoride, whose gap may be several eV too narrow.", "r²SCAN+U can choose the wrong magnetic order, or give one to a crystal that really has none."], "caution": "The crystal's structure or ground state is in some doubt; see the notes after the results.", "values": {"infrared_active_lines": 14, "strongest_line_cm-1": 393, "its_intensity_km_per_mol": 970, "total_intensity_km_per_mol": 2066, "highest_polar_longitudinal_frequency_cm-1": 529, "lines": [{"frequency_cm-1": 76, "symmetry": "Eg", "relative_intensity": null, "raman_active": true, "kinetic_energy": "F 62%, V 27%"}, {"frequency_cm-1": 77, "symmetry": "A2u (∥ c)", "relative_intensity": 6, "raman_active": false, "kinetic_energy": "F 66%, Ba 32%"}, {"frequency_cm-1": 78, "symmetry": "Eu (⊥ c)", "relative_intensity": 0, "raman_active": false, "kinetic_energy": "Ba 97%"}, {"frequency_cm-1": 93, "symmetry": "A2g", "relative_intensity": null, "raman_active": false, "kinetic_energy": "F 74%, V 17%"}, {"frequency_cm-1": 104, "symmetry": "Eu (⊥ c)", "relative_intensity": 16, "raman_active": false, "kinetic_energy": "Ba 54%, F 34%"}, {"frequency_cm-1": 113, "symmetry": "Eu (⊥ c)", "relative_intensity": 0, "raman_active": false, "kinetic_energy": "F 98%"}, {"frequency_cm-1": 126, "symmetry": "Eg", "relative_intensity": null, "raman_active": true, "kinetic_energy": "F 99%"}, {"frequency_cm-1": 131, "symmetry": "A1u", "relative_intensity": null, "raman_active": false, "kinetic_energy": "Ba 94%"}, {"frequency_cm-1": 171, "symmetry": "A2g", "relative_intensity": null, "raman_active": false, "kinetic_energy": "V 51%, F 43%"}, {"frequency_cm-1": 176, "symmetry": "A2u (∥ c)", "relative_intensity": 3, "raman_active": false, "kinetic_energy": "V 46%, F 36%"}, {"frequency_cm-1": 176, "symmetry": "A1u", "relative_intensity": null, "raman_active": false, "kinetic_energy": "F 99%"}, {"frequency_cm-1": 193, "symmetry": "A1g", "relative_intensity": null, "raman_active": true, "kinetic_energy": "F 100%"}, {"frequency_cm-1": 194, "symmetry": "Eu (⊥ c)", "relative_intensity": 2, "raman_active": false, "kinetic_energy": "F 82%"}, {"frequency_cm-1": 201, "symmetry": "Eg", "relative_intensity": null, "raman_active": true, "kinetic_energy": "F 86%"}, {"frequency_cm-1": 236, "symmetry": "A2g", "relative_intensity": null, "raman_active": false, "kinetic_energy": "F 66%, Mg 34%"}, {"frequency_cm-1": 237, "symmetry": "A2u (∥ c)", "relative_intensity": 5, "raman_active": false, "kinetic_energy": "F 57%, Mg 26%"}, {"frequency_cm-1": 285, "symmetry": "Eu (⊥ c)", "relative_intensity": 1, "raman_active": false, "kinetic_energy": "F 87%"}, {"frequency_cm-1": 290, "symmetry": "Eg", "relative_intensity": null, "raman_active": true, "kinetic_energy": "F 87%"}, {"frequency_cm-1": 316, "symmetry": "Eu (⊥ c)", "relative_intensity": 1, "raman_active": false, "kinetic_energy": "F 62%, Mg 19%, V 18%"}, {"frequency_cm-1": 318, "symmetry": "Eg", "relative_intensity": null, "raman_active": true, "kinetic_energy": "F 62%, V 19%, Mg 18%"}, {"frequency_cm-1": 340, "symmetry": "Eu (⊥ c)", "relative_intensity": 5, "raman_active": false, "kinetic_energy": "F 97%", "motion": "stretches V–F"}, {"frequency_cm-1": 346, "symmetry": "Eg", "relative_intensity": null, "raman_active": true, "kinetic_energy": "F 98%", "motion": "stretches V–F"}, {"frequency_cm-1": 386, "symmetry": "A2u (∥ c)", "relative_intensity": 0, "raman_active": false, "kinetic_energy": "F 68%, V 17%", "motion": "stretches V–F and Mg–F"}, {"frequency_cm-1": 386, "symmetry": "A2g", "relative_intensity": null, "raman_active": false, "kinetic_energy": "F 66%, Mg 19%", "motion": "stretches Mg–F and V–F"}, {"frequency_cm-1": 393, "symmetry": "Eu (⊥ c)", "relative_intensity": 100, "raman_active": false, "kinetic_energy": "F 57%, V 32%", "motion": "stretches V–F"}, {"frequency_cm-1": 397, "symmetry": "Eg", "relative_intensity": null, "raman_active": true, "kinetic_energy": "F 58%, V 30%", "motion": "stretches V–F"}, {"frequency_cm-1": 397, "symmetry": "A1g", "relative_intensity": null, "raman_active": true, "kinetic_energy": "F 100%"}, {"frequency_cm-1": 399, "symmetry": "A1u", "relative_intensity": null, "raman_active": false, "kinetic_energy": "F 100%"}, {"frequency_cm-1": 428, "symmetry": "A2u (∥ c)", "relative_intensity": 52, "raman_active": false, "kinetic_energy": "Mg 44%, F 38%, V 19%", "motion": "stretches Mg–F"}, {"frequency_cm-1": 431, "symmetry": "Eu (⊥ c)", "relative_intensity": 21, "raman_active": false, "kinetic_energy": "Mg 50%, F 46%", "motion": "stretches Mg–F"}, {"frequency_cm-1": 438, "symmetry": "Eg", "relative_intensity": null, "raman_active": true, "kinetic_energy": "F 49%, Mg 46%", "motion": "stretches Mg–F"}, {"frequency_cm-1": 440, "symmetry": "A1g", "relative_intensity": null, "raman_active": true, "kinetic_energy": "F 100%"}, {"frequency_cm-1": 443, "symmetry": "A1u", "relative_intensity": null, "raman_active": false, "kinetic_energy": "F 96%"}, {"frequency_cm-1": 524, "symmetry": "A2g", "relative_intensity": null, "raman_active": false, "kinetic_energy": "F 51%, Mg 33%, V 17%", "motion": "stretches Mg–F and V–F"}]}, "structure": {"cell": {"a": 5.41, "c": 11.091}, "sites": [["Ba", "2b", 0, 0, 0], ["Mg", "2c", "1/3", "2/3", 0.25], ["V", "2d", "2/3", "1/3", 0.25], ["F", "12i", 0.0132, 0.3782, 0.1498]], "relaxed_in": "r²SCAN+U (U = 1 eV on V)", "starting_structure": "a calculated one from the Alexandria database"}, "ground_state": {"method": "r²SCAN+U", "program": "dft", "energy_above_hull_meV_per_atom": 30, "magnetic_order": "ferromagnetic", "kind_of_order_is_decided_in_this_method": false}, "notes_on_the_results": {"notes": ["The Born charges, as means over directions and each element's atoms, are 2.63 for Ba, 2.00 for Mg, 1.94 for V and −1.09 for F. A line's dipole needn't follow from the mean Born charges, since their principal values run from −1.52 to −0.68 for F.", "The remaining notes are on the crystal's structure and ground state.", "The magnetic order is undecided, since the lowest states are too close to rank with confidence.", "The gap depends on the order: in r²SCAN+U and on the same k-points, another state, with opposed spins and no net moment, has a gap that is 0.10 eV wider."]}, "run_times": {"this_property": ["r²SCAN+U finite-difference Γ-point phonons with their ground state (18 atoms, 75 k-points, spin-polarised): 3.8 min on 16 vCPUs (Intel Xeon).", "r²SCAN+U single point with Berry-phase polarisation (18 atoms, 108 k-points, spin-polarised): 21 s on 4 vCPUs (Intel Xeon).", "r²SCAN+U single point with Berry-phase polarisation, 9 runs (18 atoms, 108 k-points, spin-polarised): 21 to 57 s each on 16 vCPUs (Intel Xeon), summing to 5.7 min.", "HSE06 single point (18 atoms, 32 k-points, spin-polarised): 45 s on 16 vCPUs (Intel Xeon).", "HSE06 DFPT permittivity and Born charges with their ground state (18 atoms, 32 k-points, further k-points of its own for the field's response, spin-polarised): 3.5 min on 32 vCPUs (Intel Xeon).", "Together these used 4.6 vCPU-hours."]}}